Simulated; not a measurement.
{"formula": "Zn2Ga3Sn", "space_group": "Cmcm", "property": "electric field gradients and quadrupole couplings", "method": {"name": "r²SCAN", "program": "dft", "known_error": "In our tests on 74 crystals, 83 quadrupole couplings of various elements lay typically 10% from the measured ones, and within 25% four times in five, though small ones can be far off."}, "notes": ["The gradients are for atoms at rest. Vzz is the tensor's principal value of largest size. A coupling is the size of eQVzz/h, for the isotope's tabulated quadrupole moment Q (Stone, IAEA, INDC(NDS)-0833, 2021). A site's number counts its element's sites in the structure's order.", "Spin–orbit coupling is left out, which can move the gradients at and beside Sn. In our tests it moved some heavy elements' by next to nothing, and Bi's in Bi₂Se₃ by over half.", "The remaining notes are on the crystal's structure and ground state.", "r²SCAN puts grey tin, the reference for Sn, about 0.1 eV per atom too far below white tin, the metal (against the real difference in Mehl et al., arXiv:2010.07168). So a metal's formation energy can be about 0.1 eV too high for each Sn atom, as our fit to measured intermetallics also finds, with a wide scatter. That changes its energy above the hull only where elemental Sn is a competing phase."], "caution": "Some of these results are doubtful; see the notes after them.", "values": {"sites": {"Zn": {"Vzz_1e21_V_per_m2": -1.27, "asymmetry": 0.52, "isotope": "67Zn", "quadrupole_coupling_size_MHz": 3.74, "highest_NQR_line_MHz": 1.07}, "Ga1": {"Vzz_1e21_V_per_m2": -2.4, "asymmetry": 0.09, "Vzz_axis": "along c (towards a neighbouring Ga)", "isotope": "69Ga", "quadrupole_coupling_size_MHz": 9.9, "highest_NQR_line_MHz": 4.96}, "Ga2": {"Vzz_1e21_V_per_m2": -3.7, "asymmetry": 0.04, "Vzz_axis": "towards a neighbouring Ga", "isotope": "69Ga", "quadrupole_coupling_size_MHz": 15.3, "highest_NQR_line_MHz": 7.65}, "Sn": {"Vzz_1e21_V_per_m2": -7.86, "asymmetry": 0.78}}}, "structure": {"cell": {"a": 9.251, "b": 8.968, "c": 5.35}, "sites": [["Zn", "8e", 0.2611, 0, 0], ["Ga", "4c", 0, 0.0233, 0.25], ["Ga", "8g", 0.15, 0.7426, 0.25], ["Sn", "4c", 0, 0.3405, 0.25]], "relaxed_in": "r²SCAN", "starting_structure": "a calculated one from the Alexandria database"}, "ground_state": {"method": "r²SCAN", "program": "dft", "energy_above_hull_meV_per_atom": 126, "magnetic_order": "none"}, "notes_on_the_results": {"notes": ["At Ga1, a coarser mesh of k-points changes the gradient by 5%.", "By Löwdin's projections, Ga1's p orbital along the axis of Vzz holds 0.74 electrons, and the two across it 0.76 each on average; Ga2's p orbital along the axis of Vzz holds 0.82 electrons, and the two across it 0.69 each on average. These counts move charge from anions to cations, so they compare only between sites with like neighbours, and to about 0.03 electron. In our tests an imbalance of under 0.2 electron followed the gradient poorly.", "At Zn and Sn, a coarser mesh of k-points may change the gradient by up to a quarter, or by 0.04 × 10²¹ V/m² where it is small."]}, "run_times": {"this_property": ["r²SCAN single point with electric field gradients (12 atoms, 784 k-points): 10 s on 16 vCPUs (AMD EPYC).", "r²SCAN single point with electric field gradients (12 atoms, 384 k-points): 22 s on 4 vCPUs (AMD EPYC).", "r²SCAN single point (12 atoms, 384 k-points): 34 s on 4 vCPUs (AMD EPYC).", "Together these used 6.4 vCPU-minutes."]}}